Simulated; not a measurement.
{"formula": "Sm(HSeO3)(SeO3)·2H2O", "space_group": "P2_12_12_1", "property": "Bader charges", "method": {"name": "r²SCAN+rVV10, with Bader's analysis of the density", "program": "our DFT code", "known_error": "In our tests on ten compounds of lanthanides with 4f in the core, our DFT code's charge on the lanthanide was 0.03 to 0.08 e higher than VASP's, and no other element's differed by more."}, "notes": ["Sites are numbered by element in the order of the structure's list, and are given only where an element's atoms differ by 0.05 e or more.", "A Bader charge is not an oxidation state: in a salt it's usually smaller, and in an alloy it also counts how the atoms share the space.", "Our own script averages the atoms' charges, and gives any maximum of the density on a bond between two like atoms of a non-metal or metalloid to those atoms.", "The remaining notes are on the crystal's structure and ground state.", "Sm is calculated as trivalent, with its 4f electrons held in the core, so their moment and levels are left out. Its PAW file is pslibrary's, regenerated with an added f projector that was set by agreement with VASP.", "Sm's empty 4f level may really lie below the conduction band, and narrow the gap.", "The gap in r²SCAN+rVV10 is usually too narrow, unless a real 4f level lies inside it."], "caution": "The crystal's structure or ground state is in some doubt; see the notes after the results.", "values": {"mean_charges_e": {"Sm": 2.31, "H": 0.63, "Se": 2.09, "O": -1.2}, "charges_of_unlike_sites_e": {"O1": -1.19, "O2": -1.17, "O3": -1.13, "O4": -1.19, "O5": -1.24, "O6": -1.27, "O7": -1.2, "O8": -1.22}, "mean_basin_volumes_Å3": {"Sm": 14.7, "H": 1.9, "Se": 16.7, "O": 16.0}}, "structure": {"cell": {"a": 6.717, "b": 6.994, "c": 16.064}, "sites": [["Sm", "4a", 0.124, 0.1638, 0.2184], ["H", "4a", -0.0469, 0.7153, 0.6111], ["H", "4a", -0.0116, 0.9023, 0.9508], ["H", "4a", 0.0507, 0.473, 0.0869], ["H", "4a", 0.1106, 0.2857, 0.0357], ["H", "4a", 0.2159, 0.0782, 0.9136], ["Se", "4a", 0.1362, 0.368, 0.4237], ["Se", "4a", 0.1562, 0.3262, 0.7254], ["O", "4a", 0.0282, 0.8416, 0.7034], ["O", "4a", 0.077, 0.9704, 0.1052], ["O", "4a", 0.057, 0.2825, 0.5225], ["O", "4a", 0.1321, 0.1568, 0.3718], ["O", "4a", 0.0973, 0.1396, 0.9358], ["O", "4a", 0.1286, 0.355, 0.0882], ["O", "4a", 0.1923, 0.8434, 0.2687], ["O", "4a", 0.1918, 0.4883, 0.254]], "relaxed_in": "r²SCAN+rVV10", "starting_structure": "a calculated one from the Materials Project"}, "ground_state": {"method": "r²SCAN+rVV10", "program": "our DFT code", "energy_above_hull_meV_per_atom": 6, "magnetic_order_without_4f_moments": "none"}, "notes_on_the_results": {"notes": ["The remaining notes are on the crystal's structure and ground state.", "The crystal's relaxation moved far from the starting structure.", "Started from a learned potential's guess instead, DFT relaxes the crystal into another form, with space group P2_12_12_1 and 11.63 Å³ per atom, which is 16 meV per atom lower, and which the energy above the hull doesn't count."]}, "run_times": {"this_property": ["Our DFT code, r²SCAN+rVV10 single point with Bader charges (64 atoms, 60 k-points): 92 s on 16 vCPUs (AMD EPYC)."]}}